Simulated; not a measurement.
{"material": "amorphous Si₁₃In₁₀As₆S₇₁", "nominal_atomic_percent": {"As": 6.0, "In": 10.0, "S": 71.0, "Si": 13.0}, "how_its_cells_were_made": "A learned potential (a NEP) cooled 6 melts of about 100 atoms (starting temperature 1200 K) at 0.7 K/ps, under 0.3 GPa, and another, PET-MAD, annealed them. VASP, in r²SCAN+rVV10 without spin, then relaxed each glass's atoms and volume at 0 K. The melts were cooled under a load, which was chosen to bring six trial glasses near their measured densities. So fast a quench leaves more disorder than a real glass has, and the composition may really crystallise or unmix.", "cell": "Number 1 of 6. One cell's values scatter about the glass's.", "atoms_in_the_cell": {"As": 6, "In": 10, "S": 71, "Si": 13}, "structure": {"method": "A learned potential's quench, last relaxed in r²SCAN+rVV10 by our DFT code.", "cubic_cell_side_angstrom": 13.854, "positions_angstrom": {"As": [[3.97, 4.82, 1.05], [5.48, 7.49, 3.16], [3.82, 4.87, 10.44], [9.81, 4.65, 2.16], [7.68, 3.58, 6.64], [8.94, 2.89, 13.53]], "In": [[7.48, 3.04, 10.36], [5.54, 13.01, 11.63], [4.88, 11.78, 3.2], [9.71, 13.51, 11.81], [4.22, 1.58, 8.89], [7.97, 11.93, 0.73], [5.99, 8.94, 12.39], [7.9, 11.28, 8.87], [11.92, 12.02, 9.4], [11.3, 10.1, 13.82]], "S": [[4.88, 1.78, 3.25], [3.02, 10.68, 2.06], [13.25, 0.26, 9.07], [7.2, 3.84, 4.44], [11.53, 7.67, 13.62], [10.07, 1.2, 2.82], [4.24, 12.92, 13.74], [4.66, 9.11, 7.67], [2.81, 6.5, 13.83], [5.32, 4.01, 9.05], [6.02, 10.3, 4.74], [0.85, 1.74, 3.59], [6.18, 1.11, 1.85], [1.24, 1.65, 5.57], [9.28, 11.86, 5.56], [9.58, 10.47, 2.14], [3.18, 13.25, 10.17], [0.54, 5.27, 5.11], [12.27, 13.34, 12.35], [12.11, 8.57, 10.47], [1.98, 2.75, 9.08], [12.98, 3.63, 7.53], [7.97, 7.53, 12.82], [11.22, 2.9, 2.9], [11.42, 4.13, 8.69], [2.6, 5.1, 2.86], [4.45, 1.36, 6.46], [9.39, 11.04, 12.64], [3.04, 2.72, 5.87], [5.24, 6.35, 11.54], [6.19, 12.43, 7.49], [6.97, 13.29, 2.82], [12.56, 10.42, 11.27], [1.79, 0.09, 2.66], [12.55, 4.59, 5.69], [8.1, 5.83, 6.84], [5.89, 5.76, 1.69], [1.92, 0.23, 11.59], [10.25, 4.7, 13.78], [1.43, 9.84, 8.81], [10.57, 0.16, 1.21], [9.7, 2.59, 6.35], [6.91, 3.89, 12.87], [3.56, 0.21, 3.71], [2.14, 6.49, 8.12], [12.29, 10.97, 7.26], [12.63, 12.85, 2.07], [0.31, 7.86, 2.21], [7.72, 7.4, 3.64], [1.85, 8.56, 5.39], [13.25, 11.19, 1.12], [6.18, 10.14, 0.87], [9.78, 2.28, 11.54], [3.07, 11.6, 6.27], [13.79, 7.4, 10.83], [13.55, 5.01, 0.74], [8.53, 5.31, 10.23], [9.17, 9.34, 8.05], [6.3, 10.8, 10.7], [11.14, 6.25, 2.97], [9.62, 13.05, 9.37], [13.76, 2.58, 11.89], [3.58, 3.18, 12.06], [12.99, 7.49, 7.43], [10.13, 2.46, 8.34], [4.99, 6.43, 5.12], [10.96, 9.13, 4.92], [7.57, 0.04, 13.1], [6.44, 0.83, 9.89], [3.6, 9.59, 12.57], [12.03, 12.46, 3.97]], "Si": [[4.16, 10.86, 0.29], [13.48, 0.6, 11.09], [0.65, 7.85, 8.89], [10.4, 10.32, 6.65], [10.38, 10.94, 4.01], [0.9, 6.94, 6.41], [5.1, 10.89, 6.56], [2.67, 9.64, 7.07], [7.04, 5.93, 5.01], [1.36, 6.14, 1.47], [1.88, 2.39, 11.1], [12.52, 6.77, 1.38], [7.31, 5.81, 11.83]]}}, "density": {"method": "The volume that VASP's r²SCAN+rVV10 gave after the learned potential's quench.", "known_error": "It was about 4% under the measured density in 32 chalcogenide glasses and films.", "g_per_cm3": 2.65}, "thermal_conductivity": {"method": "Calculated by the harmonic theory of Allen and Feldman, in r²SCAN+rVV10 without spin, by our plane-wave PAW DFT code. That relaxed the cell's atoms again at its volume, to 0.003 eV/Å, and found its force constants by perturbation theory, at 300 eV and Γ. They were interpolated to 4×4×4 wavevectors, with the long-ranged forces of the Born charges. A mode's diffusivity sums its couplings to the others by the heat flux, and we gave that sum's delta function a Gaussian's standard deviation of 0.69 meV, which is four spacings of the lower half of the modes. The modes have Bose–Einstein statistics, and the structure is frozen at every temperature. Anharmonicity, the long free paths of sound waves, any electrons' heat and a film's interfaces are left out.", "known_error": "It usually reads low, and it failed its check on changes. For about 35 chalcogenide glasses and films at room temperature, it gave a median of about 0.75 of the measured value, and 0.6 to 1.15 for eight in ten. Most bulk selenides read about 0.7, as did Ge₂Sb₂Te₅, the best-measured film, while one laboratory's films and two Te-rich glasses mostly read high. It followed the changes among bulk Ge–Ga–Se glasses, but among like tellurides it did worse than assuming none. Other temperatures are unchecked, and many such glasses soften or crystallise below 600 K.", "at_300_k_w_per_m_k": 0.172, "along_x_y_and_z_at_300_k_w_per_m_k": [0.186, 0.159, 0.171], "by_temperature_w_per_m_k": {"100 K": 0.141, "150 K": 0.156, "200 K": 0.164, "250 K": 0.169, "300 K": 0.172, "400 K": 0.175, "500 K": 0.177, "600 K": 0.178}}, "dielectric_response": {"method": "Perturbation theory in r²SCAN+rVV10 by our DFT code, on one shifted k-point, with the ions' part from the harmonic modes at Γ. One soft mode can dominate that part in a cell.", "known_error": "These weren't checked against measurements, and defect levels in a quenched cell's gap can inflate them. In 99 chalcogenide cells the electronic constant was a median 6% above that of a method in VASP, and the static one 9%.", "electronic_dielectric_constant": 5.04, "static_dielectric_constant": 8.57, "mean_born_charges_e": {"As": 1.94, "In": 2.97, "S": -1.04, "Si": 2.49}}, "run_times": ["r²SCAN+rVV10 relaxation, perturbation theory with a field and Allen–Feldman sums in our DFT code (100 atoms): 495 s on 16 vCPUs (AMD EPYC)."]}